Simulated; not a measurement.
{"formula": "KPdPS4", "space_group": "I4/mcm", "property": "electric field gradients and quadrupole couplings", "method": {"name": "r²SCAN+rVV10", "program": "dft", "known_error": "In our tests on 74 crystals, 83 quadrupole couplings of various elements lay typically 10% from the measured ones, and within 25% four times in five, though small ones can be far off."}, "notes": ["The gradients are for atoms at rest. Vzz is the tensor's principal value of largest size. A coupling is the size of eQVzz/h, for the isotope's tabulated quadrupole moment Q (Stone, IAEA, INDC(NDS)-0833, 2021).", "The remaining notes are on the crystal's structure and ground state.", "The gap in r²SCAN+rVV10 is typically 20 to 30% too narrow, by our tests."], "caution": "Some of these results are doubtful; see the notes after them.", "values": {"sites": {"K": {"Vzz_1e21_V_per_m2": 1.22, "asymmetry": 0.0, "Vzz_axis": "along c", "isotope": "39K", "quadrupole_coupling_size_MHz": 1.78, "highest_NQR_line_MHz": 0.89}, "Pd": {"Vzz_1e21_V_per_m2": null}, "P": {"Vzz_1e21_V_per_m2": -1.46, "asymmetry": 0.0}, "S": {"Vzz_1e21_V_per_m2": 15.3, "asymmetry": 0.91, "isotope": "33S", "quadrupole_coupling_size_MHz": 25.8, "highest_NQR_line_MHz": 14.6}}}, "structure": {"cell": {"a": 7.76, "c": 12.323}, "sites": [["K", "4a", 0, 0, 0.25], ["Pd", "4d", 0, 0.5, 0], ["P", "4b", 0, 0.5, 0.25], ["S", "16l", 0.1418, 0.6418, 0.1412]], "relaxed_in": "r²SCAN+rVV10", "starting_structure": "a calculated one from the Open Quantum Materials Database"}, "ground_state": {"method": "r²SCAN+rVV10", "program": "dft", "energy_above_hull_meV_per_atom": 0, "magnetic_order": "none"}, "notes_on_the_results": {"notes": ["In 10²¹ V/m², Vzz comes out as −12.0 (asymmetry 0.04) at Pd. That isn't given as a value, since it's what is left of large parts that cancel, on which our codes have disagreed.", "Where the asymmetry is near 1, Vzz's sign and axis say little."]}, "run_times": {"this_property": ["r²SCAN+rVV10 single point with electric field gradients (14 atoms, 5×5×5 k-mesh): 29 s on 4 vCPUs (Intel Xeon)."]}}